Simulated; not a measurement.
{"formula": "ThCr2B6", "space_group": "Immm", "property": "surface energy and work function", "of": {"face": "(0 1 1)", "terminations": ["B, with Th at 0.35 Å beneath it as cut", "CrB, with B at 0.56 Å beneath it as cut"]}, "method": {"name": "r²SCAN on a slab", "program": "dft", "known_error": "In our r²SCAN tests, work functions were 0.2 eV too low on average and up to 0.7 (37 faces of 16 crystals), and five elements' mean surface energies within 21% of measurement; compounds' are untested."}, "notes": ["The slab has no spin, so any moment that Cr would take up at the face is left out.", "The surface stress is rough: in our test on one face of a metal, it went from 0.8 to 1.9 N/m with the mesh and the thickness.", "The cut breaks 30.3 Th–B (2.82 to 2.97 Å), 24.3 Th–Cr (3.27 to 3.52 Å), 18.2 Cr–B (2.13 to 2.22 Å) and 6.1 B–B (1.76 Å) bonds per nm², for the two new faces together.", "The slab's two sides differ, so its energy and stress are their means, and any pair of numbers is in the order of the terminations.", "The slab is bare and stoichiometric. A learned potential (PET-OMat) chose its cut and starting positions, from which r²SCAN relaxed it, with its middle held. A reconstruction may have been missed, and no other thickness was tried.", "The values leave out spin–orbit coupling."], "values": {"mean_surface_energy_J_per_m2": 2.98, "work_function_eV": [3.27, 4.44], "mean_tensile_surface_stress_averaged_over_directions_N_per_m": 1.2, "outer_atoms_move_out_from_slab_middle_A": [{"B": -0.13}, {"B": -0.09, "Cr": -0.12}]}, "structure": {"cell": {"a": 3.107, "b": 6.553, "c": 8.341}, "sites": [["Th", "2a", 0, 0, 0], ["Cr", "4j", 0.5, 0, 0.3453], ["B", "4h", 0, 0.1404, 0.5], ["B", "8l", 0, 0.2361, 0.3035]], "relaxed_in": "r²SCAN", "starting_structure": "a measured one from the Crystallography Open Database", "slab": {"atoms": 27, "thickness_A": 15.5, "surface_cell": {"a": 3.11, "b": 5.53, "gamma": 73.7}}}, "ground_state": {"method": "r²SCAN", "program": "dft", "energy_above_hull_meV_per_atom": 0, "magnetic_order": "none"}, "run_times": {"this_property": ["The learned potential PET-OMat, first guess at the structure, which DFT may not use (9 atoms): 7 s on 4 vCPUs (AMD EPYC).", "The learned potential PET-OMat, screening and relaxations of candidate slabs, 3 runs (at most 112 atoms): from 23 s (1 face) to 3.4 min (13 faces) on 16 vCPUs, summing to 4.8 min.", "r²SCAN relaxation in a fixed cell, 2 runs (cell with vacuum): 41 s (63 atoms, 30 k-points, 6 steps) and 71 s (45 atoms, 42 k-points, 5 steps) on 16 vCPUs (Intel Xeon).", "r²SCAN relaxation in a fixed cell (27 atoms, 84 k-points, cell with vacuum, 6 steps): 3.5 min on 4 vCPUs (Intel Xeon 6975P-C).", "r²SCAN single point, 3 runs: from 20 s (9 atoms, 2,646 k-points) to 68 s (63 atoms, 63 k-points, cell with vacuum) on 16 vCPUs, summing to 1.9 min.", "r²SCAN single point, 3 runs: from 86 s (9 atoms, 2,340 k-points) to 3.5 min (27 atoms, 180 k-points, cell with vacuum) on 4 vCPUs (Intel Xeon), summing to 6.8 min.", "Together these used 3.0 vCPU-hours.", "These runs were for 3 cuts of its faces together."]}}